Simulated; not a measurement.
{"formula": "MgZnSe2", "space_group": "Cm", "property": "point defect", "of": {"defect": "interstitial H"}, "method": {"name": "r²SCAN+rVV10 supercell at one k-point, searched from several starting structures in PBEsol, corrected for its size, and set against HSE06's band edges", "program": "VASP 6.6.1, with our DFT code for the band edges and the permittivity, and pydefect 0.10.1 for the correction", "known_error": "Hydrogen's levels were 0.07 eV from measured ones on average in eight semiconductors; formation energies were 0.5 eV off for Schottky and Frenkel pairs, nearly all in halides, and a like calculation of neutral oxygen vacancies was 0.8 eV off."}, "notes": ["Charges from +1 to −1 were calculated, in a supercell of 48 atoms whose images lie 10.8 Å apart. There, at one mean-value k-point, away from Γ, VASP relaxed eleven defect structures with PBEsol, and then, with r²SCAN+rVV10, the best at each charge that the defect held. A relaxation stops, often at its first step in the second functional, once it is predicted to gain under 4 meV more in the first or 8 meV in the second, and that gain is counted. One that runs out of steps may have up to 50 meV left. The size correction (after Kumagai and Oba) uses a static permittivity of 7.8 to 8.1 by axis.", "H₂ is taken as no richer than at 1000 K and 1 bar, and all else is at 0 K.", "Only its likeliest places were calculated, so a lower one may have been missed. Only the nearest neighbours are listed, so longer bonds may be left out. HSE06 often makes so wide a gap too narrow, by a few tenths of an eV or, in the widest, by over 2 eV, so levels may lie further from one edge or both than is given, and one just inside the true gap may be missed. The edges' error also passes into the formation energies of charged states, and of those with a shallow or localised carrier.", "The remaining notes are on the crystal's structure and ground state.", "The gap in r²SCAN+rVV10 is typically 20 to 30% too narrow, by our tests."], "caution": "Some of these results are doubtful; see the notes after them.", "values": {"host_band_gap_eV": 3.0, "stable_charges": [1, -1], "transition_levels": [{"charges": "+1/-1", "above_valence_band_eV": 1.63, "below_conduction_band_eV": 1.37}], "formation_energy_with_fermi_level_at_valence_band_top_eV": {"+1": 0.51, "0": 2.7, "-1": 3.76}, "formation_energy_with_fermi_level_in_mid_gap_eV": 2.01, "growth_for_these_energies": {"favours_the_defect": "most", "chemical_potentials_from_elements_at_0_K_eV": {"H": -0.71}, "in_equilibrium_with": ["H₂ gas at 1000 K and 1 bar"]}}, "structure": {"cell": {"a": 13.558, "b": 4.078, "c": 7.106, "beta": 99.82}, "sites": [["Mg", "2a", 0, 0, 0], ["Mg", "2a", 0.2461, 0, 0.7402], ["Zn", "2a", 0.4944, 0, 0.492], ["Zn", "2a", 0.7483, 0, 0.2495], ["Se", "2a", 0.1913, 0, 0.0683], ["Se", "2a", 0.4371, 0, 0.8005], ["Se", "2a", 0.6781, 0, 0.5452], ["Se", "2a", 0.932, 0, 0.3161]], "relaxed_in": "r²SCAN+rVV10", "starting_structure": "a calculated one from the Alexandria database"}, "ground_state": {"method": "r²SCAN+rVV10", "program": "our DFT code", "energy_above_hull_meV_per_atom": 26, "magnetic_order": "none"}, "notes_on_the_results": {"notes": ["Aligned by the mean electrostatic potential, HSE06's valence-band top lies 0.34 eV below r²SCAN+rVV10's, and its conduction-band bottom 0.16 eV above r²SCAN+rVV10's, whose gap is 2.49 eV with the supercell's settings. Unless it is said below, a deep level stays put while those edges move, so its depth changes by that edge's shift.", "The level (+1/−1) takes more than one electron at once (negative U), and there the charge 0 lies 0.56 eV higher.", "At a charge of +1, it has 1 Se at 1.49 Å. At a charge of −1, it has 3 Mg at 2.01 Å.", "Another form of this crystal is 2 meV per atom lower, so this one may be unstable to a distortion that this supercell can't hold."]}, "run_times": {"this_property": ["Our DFT code, r²SCAN single point, 2 runs (8 atoms): 10 s (60 k-points) and 20 s (225 k-points) on 4 vCPUs (AMD EPYC).", "Our DFT code, r²SCAN single point with band energies, 3 runs (8 atoms): from 9 s (60 k-points, bands at 5 k-points) to 26 s (96 k-points, bands at 4 k-points) on 4 vCPUs, summing to 60 s.", "Our DFT code, HSE06 single point (8 atoms, 64 k-points): 33 s on 16 vCPUs (AMD EPYC).", "Our DFT code, r²SCAN DFPT Γ-point phonons, permittivity and Born charges with their ground state (8 atoms, 80 k-points, further k-points of its own for the field's response): 43 s on 16 vCPUs (AMD EPYC).", "pydefect, finite-size charge corrections, 11 runs: 2 to 4 s each on 4 vCPUs, summing to 28 s.", "Its runs, timed or not, include those on the perfect crystal, and any on an element, but not those behind its hull of competing phases."]}}